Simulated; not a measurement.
{"material": "amorphous Si₁₄As₉Te₇₁S₆", "nominal_atomic_percent": {"As": 9.0, "S": 6.0, "Si": 14.0, "Te": 71.0}, "how_its_cells_were_made": "A learned potential (a NEP) cooled 6 melts of about 100 atoms (starting temperature 1200 K) at 0.7 K/ps, under 0.3 GPa, and another, PET-MAD, annealed them. VASP, in r²SCAN+rVV10 without spin, then relaxed each glass's atoms and volume at 0 K. The melts were cooled under a load, which was chosen to bring six trial glasses near their measured densities. So fast a quench leaves more disorder than a real glass has, and the composition may really crystallise or unmix.", "cell": "Number 1 of 6. One cell's values scatter about the glass's.", "atoms_in_the_cell": {"As": 8, "S": 6, "Si": 14, "Te": 69}, "structure": {"method": "A learned potential's quench, last relaxed in r²SCAN+rVV10 by our DFT code.", "cubic_cell_side_angstrom": 15.092, "positions_angstrom": {"As": [[5.23, 1.46, 8.59], [11.44, 11.67, 9.81], [10.3, 3.02, 13.54], [9.94, 2.52, 2.7], [11.69, 0.4, 10.99], [4.42, 4.07, 11.57], [9.1, 13.79, 12.58], [11.33, 4.47, 0.19]], "S": [[0.85, 11.35, 14.08], [13.39, 10.1, 12.24], [2.8, 10.98, 6.62], [12.65, 10.68, 3.33], [3.51, 12.28, 11.87], [0.18, 5.95, 4.33]], "Si": [[2.42, 12.65, 5.32], [8.67, 10.73, 14.26], [12.15, 9.54, 5.1], [11.17, 6.5, 14.07], [8.27, 0.99, 3.44], [2.76, 12.33, 13.88], [0.2, 11.05, 12.05], [1.69, 5.47, 5.81], [13.75, 8.21, 13.22], [3.85, 10.23, 11.41], [14.14, 11.67, 4.54], [13.53, 5.82, 5.58], [9.34, 13.03, 1.7], [4.28, 11.9, 7.91]], "Te": [[12.81, 2.78, 11.07], [2.49, 0.21, 2.51], [2.32, 8.27, 1.96], [4.88, 7.25, 1.6], [4.58, 0.7, 13.76], [10.73, 12.06, 14.93], [3.5, 6.02, 10.13], [6.47, 3.45, 9.92], [12.76, 0.23, 8.61], [5.29, 10.05, 9.34], [9.07, 9.31, 12.2], [8.06, 0.9, 11.52], [12.81, 3.37, 5.64], [7.81, 3.16, 14.36], [9.01, 6.09, 7.9], [0.7, 6.3, 0.87], [0.72, 2.17, 3.24], [4.58, 13.84, 4.66], [8.15, 11.26, 3.03], [14.04, 6.52, 7.96], [2.61, 3.94, 1.05], [4.34, 11.38, 0.42], [11.45, 13.08, 7.62], [11.07, 3.72, 9.14], [11.22, 0.75, 14.52], [6.23, 12.36, 6.41], [8.91, 12.06, 10.59], [6.43, 5.18, 7.37], [13.53, 1.58, 1.19], [0.87, 14.2, 6.63], [3.95, 5.54, 4.75], [13.37, 14.24, 12.57], [6.95, 12.55, 13.71], [6.65, 8.95, 5.65], [1.07, 7.42, 13.35], [13.79, 14.16, 4.83], [14.96, 13.03, 10.57], [4.57, 1.72, 1.42], [5.85, 7.15, 11.26], [3.91, 8.29, 5.21], [4.94, 8.99, 13.3], [11.14, 14.21, 3.02], [8.7, 6.93, 13.83], [1.08, 3.96, 9.35], [8.32, 9.14, 1.11], [2.08, 14.79, 13.83], [3.2, 13.95, 8.81], [12.46, 8.21, 0.3], [7.52, 14.82, 1.35], [7.52, 1.23, 7.21], [1.28, 11.65, 3.31], [6.64, 2.38, 4.82], [12.37, 6.59, 11.83], [10.09, 3.59, 5.11], [4.48, 5.42, 14.7], [9.3, 14.49, 5.11], [10.64, 9.44, 8.6], [8.01, 4.16, 1.89], [11.6, 7.11, 4.59], [1.53, 9.31, 10.75], [9.32, 5.29, 10.64], [14.04, 10.21, 6.6], [9.88, 10.34, 6.08], [7.63, 6.46, 5.02], [1.57, 7.44, 7.38], [1.31, 3.1, 6.66], [5.68, 14.75, 10.44], [2.6, 2.25, 10.87], [13.78, 3.79, 14.65]]}}, "density": {"method": "The volume that VASP's r²SCAN+rVV10 gave after the learned potential's quench.", "known_error": "It was about 4% under the measured density in 32 chalcogenide glasses and films.", "g_per_cm3": 4.83}, "thermal_conductivity": {"method": "Calculated by the harmonic theory of Allen and Feldman, in r²SCAN+rVV10 without spin, by our plane-wave PAW DFT code. That relaxed the cell's atoms again at its volume, to 0.003 eV/Å, and found its force constants by perturbation theory, at 300 eV and Γ. They were interpolated to 4×4×4 wavevectors. The long-ranged forces of the Born charges are left out in this cell, where the filled and empty levels at that k-point, which may be a defect's, lie within 0.5 eV, and the levels there are smeared by 0.05 eV. A mode's diffusivity sums its couplings to the others by the heat flux, and we gave that sum's delta function a Gaussian's standard deviation of 0.31 meV, which is four spacings of the lower half of the modes. The modes have Bose–Einstein statistics, and the structure is frozen at every temperature. Anharmonicity, the long free paths of sound waves, any electrons' heat and a film's interfaces are left out.", "known_error": "It usually reads low, and it failed its check on changes. For about 35 chalcogenide glasses and films at room temperature, it gave a median of about 0.75 of the measured value, and 0.6 to 1.15 for eight in ten. Most bulk selenides read about 0.7, as did Ge₂Sb₂Te₅, the best-measured film, while one laboratory's films and two Te-rich glasses mostly read high. It followed the changes among bulk Ge–Ga–Se glasses, but among like tellurides it did worse than assuming none. Other temperatures are unchecked, and many such glasses soften or crystallise below 600 K.", "at_300_k_w_per_m_k": 0.113, "along_x_y_and_z_at_300_k_w_per_m_k": [0.105, 0.13, 0.103], "by_temperature_w_per_m_k": {"100 K": 0.108, "150 K": 0.111, "200 K": 0.112, "250 K": 0.112, "300 K": 0.113, "400 K": 0.113, "500 K": 0.113, "600 K": 0.113}}, "run_times": ["r²SCAN+rVV10 relaxation, perturbation theory and Allen–Feldman sums in our DFT code (97 atoms): 1,224 s on 16 vCPUs (AMD EPYC)."]}